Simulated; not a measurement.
{"subject": "Segregation of Al in place of Ir to the Σ3 (111)[1-10] symmetric tilt boundary of IrAl (CsCl type)", "series": ["Guests in place of Ir at the Σ3 (111)[1-10] symmetric tilt boundary of IrAl (CsCl type), in which the guest changes", "Al in place of Ir at the grain boundaries of IrAl (CsCl type), in which the boundary changes"], "method": "Plane-wave PAW r²SCAN, at a cutoff of 570 eV, with no spin–orbit coupling, zero-point energy or entropy. The periodic cell has 128 sites and one guest for every 0.62 nm² of the boundary, 8.5 Å from its images. Its size is fixed, and its second boundary, whose atoms are held, is 14.5 Å away. The learned potential PET-MAD proposed forms at the boundary from 24 starts. r²SCAN relaxed 2 of those forms, mostly the likeliest to be lowest. The perfect crystal, in a cell of 128 sites, was searched likewise. A guest beside a vacancy wasn't tried, and a large one may lie lower there. Relaxations ran to 0.015 eV/Å, looser than the program's default, on 6 k-points with a Gaussian smearing of 0.25 eV. Each energy is a single point on 32 k-points, at a smearing of 0.15 eV, with a search for lower electronic states, extrapolated to no smearing. In those the program solves a few k-points and interpolates to the rest, which isn't its default, and the search's trials take a coarser mesh. The other cells' meshes are about as dense. The other methods are such single points on r²SCAN's lowest structures, scaled to their own volume of IrAl: PBEsol (330 eV, lengths × 0.9984) and RPBE (330 eV, lengths × 1.0128). Neighbours are an element's atoms up to 1.25 times as far as its nearest. A Bader charge is left out where the program warned that the basins are ill-defined. A segregation energy is a form's energy less that of the guest's lowest form in the perfect crystal, so a negative one means that the boundary binds it. Whether the guest would dissolve or precipitate isn't tested.", "known_errors": "In our tests on 6 cases in conducting compounds, twice the area moved the lowest segregation energy by 0.03 eV on average (3% of the mean size, and at most 0.05 eV), and the change in the work of separation by 0.02 eV on average (2% of the mean size, and at most 0.03 eV). Harder searches on other potentials found a form over 0.05 eV lower, in the bulk or at the boundary, in 1 of 20 random cases, and on the faces in 1 of 20. The wider cells were of NiAl, RuAl and TiN, the searches were in those, ZrN and TaN, and neither had a silicide or an antisite. Perfect IrAl is barely stable against vacancies, and in r²SCAN slightly unstable. ", "lab_check": "Too few measurements could be compared to pass or fail our segregation energies in conducting compounds. Against the only one, a loosely measured free energy in NiAl, r²SCAN bound the guest too strongly, by 438% of the measured size.", "clean_boundary": {"method": "r²SCAN", "crystal": "CsCl type", "sigma": 3, "disorientation_deg": 60.0, "energy_J_m2": 1.556, "excess_volume_A": 0.63, "work_of_separation_J_m2": 3.53, "roomiest_hole_radius_A": 2.11, "roomiest_hole_radius_in_the_bulk_A": 1.67, "repeat_in_coincidence_cells": 1, "found_by": "A search of 949 trials on interatomic potentials, ranked by the learned PET-MAD, varied the grains' slide, the boundary's number of atoms and its repeat, at the crystal's composition. r²SCAN relaxed the lowest candidates, and this is the lowest of those that ended soundly, or the simplest that ties with it."}, "in_the_perfect_crystal": [{"form": "in place of Ir", "r²SCAN": {"site_without_the_guest": {"neighbours": "8 Al at a mean 2.59 Å and 6 Ir at a mean 2.99 Å", "Voronoi_volume_A3": 13.4}, "guest_to_neighbours_A": {"Al": [2.64, 2.64, 2.64, 2.64, 2.64, 2.64, 2.64, 2.64], "Ir": [2.94, 2.94, 2.94, 2.94, 2.94, 2.94]}, "guest_Voronoi_volume_A3": 13.8, "largest_move_of_the_host_A": 0.05, "guest_Bader_charge_e": 1.59}}], "at_the_boundary": [{"form": "in place of Ir, 1.3 Å from the plane (the roomiest site)", "such_places_per_nm2": 12.88, "r²SCAN": {"site_without_the_guest": {"neighbours": "7 Al at a mean 2.62 Å and 4 Ir at a mean 2.87 Å", "Voronoi_volume_A3": 14.3}, "guest_to_neighbours_A": {"Ir": [2.4, 2.83, 2.83, 2.83], "Al": [2.61, 2.69, 2.7, 2.7, 2.88, 2.88, 2.88]}, "guest_Voronoi_volume_A3": 15.3, "largest_move_of_the_host_A": 0.17, "guest_Bader_charge_e": 1.7, "segregation_energy_eV": -1.78}}, {"form": "in place of Ir, 3.0 Å from the plane (the tightest site)", "such_places_per_nm2": 12.88, "r²SCAN": {"site_without_the_guest": {"neighbours": "8 Al at a mean 2.65 Å and 6 Ir at a mean 2.97 Å", "Voronoi_volume_A3": 13.9}, "guest_off_that_site_A": 0.4, "guest_to_neighbours_A": {"Al": [2.62, 2.62, 2.62, 2.74, 2.74, 2.74, 2.79, 2.87], "Ir": [2.69, 2.69, 2.69, 3.19, 3.2, 3.2]}, "guest_Voronoi_volume_A3": 14.3, "largest_move_of_the_host_A": 0.22, "guest_Bader_charge_e": 1.81, "segregation_energy_eV": -0.95}}], "lowest_form": {"segregation_energy_eV": {"r²SCAN": -1.78, "PBEsol": -1.7, "RPBE": -1.65}, "agreement": "The methods agree on the sign. In r²SCAN, PBEsol and RPBE the boundary binds the guest. They span 0.13 eV, or 7% of the largest."}, "cohesion": {"method": "The cell is parted at the weakest cut that was found for the clean boundary (others may be as weak) by 13 Å of vacuum, with a dipole correction, and relaxed. The change in the work of separation is the guest's energy on the faces less that in its lowest form at the boundary (Rice and Wang's measure), so a positive one strengthens it and a negative one embrittles it. This is ideal brittle parting, with no plasticity, and it matters only as far as the guest gathers there. r²SCAN relaxed 4 of the potential's forms on the faces.", "lab_check": "Too few measurements could be compared to pass or fail our changes to cohesion in conducting compounds. r²SCAN had the right sign for 0 of 2 guests that mechanical tests find to strengthen NiAl's boundaries, or for 2 of 2 with the guest left where the cut finds it. No other compound was checked.", "doubts": ["Some of these results are doubtful; see the notes after them."], "with_the_guest_in_its_lowest_form_on_or_just_under_either_face": {"form": "0.9 Å beyond the outermost plane of a face that ends in Ir, with one Ir site left empty 2.9 Å away", "r²SCAN": {"site_without_the_guest": {"neighbours": "4 Al at a mean 2.48 Å and 3 Ir at a mean 2.90 Å"}, "guest_off_that_site_A": 2.91, "guest_to_neighbours_A": {"Ir": [2.42, 2.42, 2.52], "Al": [2.67, 3.02, 3.02]}, "largest_move_of_the_host_A": 0.21, "guest_Bader_charge_e": 1.6, "change_in_work_function_eV": -0.22, "segregation_energy_eV": -4.03}, "change_in_work_of_separation_eV_per_guest": {"r²SCAN": -2.25, "PBEsol": -2.37, "RPBE": -1.97}, "at_this_coverage": {"r²SCAN": {"J_m2": -0.58, "percent_of_the_clean_work": -16.4}}, "agreement": "The methods agree on the sign. In r²SCAN, PBEsol and RPBE it lowers the work of separation of the boundary. They span 0.40 eV, or 17% of the largest."}, "with_the_guest_left_where_that_cut_finds_it": {"form": "in place of Ir, in the outermost plane of a face", "r²SCAN": {"site_without_the_guest": {"neighbours": "4 Al at a mean 2.49 Å and 3 Ir at a mean 2.85 Å"}, "guest_to_neighbours_A": {"Al": [2.49, 2.68, 2.68, 2.68], "Ir": [2.72, 2.72, 2.72]}, "largest_move_of_the_host_A": 0.15, "change_in_work_function_eV": -0.8, "segregation_energy_eV": -3.22}, "change_in_work_of_separation_eV_per_guest": {"r²SCAN": -1.44, "PBEsol": -1.43, "RPBE": -1.09}, "at_this_coverage": {"r²SCAN": {"J_m2": -0.37, "percent_of_the_clean_work": -10.5}}, "agreement": "The methods agree on the sign. In r²SCAN, PBEsol and RPBE it lowers the work of this parting, which isn't the easiest. They span 0.35 eV, or 24% of the largest."}, "notes_on_the_results": {"doubts": ["Relaxed again without the guest, the host of the form that the cut leaves ends in another form, 0.33 eV below the clean parted cell in r²SCAN. The guest's energies there count from that host. If it takes that form only once the guest has gone, they're too high by as much.", "In r²SCAN, on the faces, the cell without the guest is magnetic, which may be an artefact.", "So its faces are metastable, and the value of a guest that disturbs them is unsure by up to about 0.3 eV."]}}, "structure": {"about": "The lowest form at the boundary, relaxed in r²SCAN, in Å, from the guest outwards. The boundary is normal to z.", "cell": [[8.467, 0.0, 0.0], [4.234, 7.333, 0.0], [0.0, 0.0, 28.918]], "atoms": "Al 0.00 0.00 0.00; Ir 0.00 0.00 2.40; Al 0.00 0.00 -2.61; Al 2.23 1.29 -0.79; Al 0.00 -2.58 -0.79; Al -2.24 1.29 -0.79; Ir -2.02 -1.16 -1.61; Ir 2.02 -1.17 -1.61; Ir 0.00 2.33 -1.61; Al -2.21 -1.27 1.34; Al 2.21 -1.27 1.34; Al 0.00 2.55 1.34; Al 0.00 -2.43 3.17; Al 2.10 1.22 3.17; Al -2.10 1.22 3.17; Ir 2.11 1.22 -3.42; Ir 0.00 -2.44 -3.42; Ir -2.11 1.22 -3.42; Ir 4.23 0.01 -0.04; Ir 2.12 3.66 -0.04; Ir -2.11 -1.22 4.20; Ir 2.11 -1.22 4.20; Ir 0.00 2.44 4.20; Al 2.12 -1.22 -4.22; Al 0.00 2.44 -4.22; Al -2.12 -1.22 -4.22; Al -2.15 -3.65 -2.53; Al -4.23 -0.04 -2.53; Al -4.24 -2.44 -0.71; Ir -2.12 -3.66 2.56; Ir 2.12 -3.66 2.56; Ir 4.23 0.00 2.56; Al 0.00 0.00 4.99; Al 4.24 2.45 1.30; Ir 0.00 0.00 -5.15; Ir 4.23 2.44 -1.79; Al -4.23 -2.44 3.23; Ir -4.23 -2.44 -3.38; Ir 0.00 -2.44 5.89; Ir 2.11 1.22 5.89; Ir -2.11 1.22 5.89; Ir 4.23 2.45 4.20; Al 2.12 1.22 -5.99; Al 0.00 -2.45 -5.99; Al -2.12 1.22 -5.99; Al 4.23 2.44 -4.28; Al 4.23 0.01 5.04; Al 2.12 3.66 5.04; Ir 4.23 0.00 -5.12; Ir 2.11 3.67 -5.12; Ir 2.12 -3.67 -5.12; Al 2.11 -1.22 6.73; Al -2.12 -1.22 6.73; Al 0.00 2.44 6.73; Ir 2.12 -1.22 -6.83; Ir 0.00 2.45 -6.83; Ir -2.12 -1.22 -6.83; Ir 6.34 3.66 -0.04; Ir 0.00 0.00 7.61; Ir -4.23 -2.44 5.90; Al -6.32 -3.65 -2.53; Al -4.24 -2.44 -5.98; Al 0.00 0.00 -7.73; Al 4.23 2.45 6.72; Ir 4.23 2.44 -6.84; Ir 2.12 -3.67 7.62; Ir 4.23 0.00 7.62; Ir -2.12 -3.67 7.62; Al 4.23 0.00 -7.72; Al 2.12 -3.67 -7.72; Al -2.12 -3.67 -7.72; Al 2.11 1.22 8.47; Al 0.00 -2.44 8.47; Al -2.12 1.22 8.47; Al 6.34 3.67 5.04; Ir 2.11 1.22 -8.55; Ir 0.00 -2.45 -8.55; Ir -2.12 1.22 -8.55; Ir 2.12 -1.22 9.32; Ir 0.00 2.45 9.32; Ir -2.12 -1.22 9.32; Al 2.11 -1.22 -9.43; Al 0.00 2.44 -9.43; Al -2.12 -1.22 -9.43; Al -4.23 -2.44 8.47; Ir -4.24 -2.45 -8.55; Al 0.00 0.00 10.20; Ir 0.00 0.00 -10.25; Ir 4.23 2.44 9.32; Al 4.23 2.44 -9.44; Al 4.23 0.00 10.21; Al 2.11 -3.67 10.21; Al -2.12 -3.67 10.21; Ir 4.23 0.00 -10.25; Ir 2.11 3.67 -10.25; Ir 2.11 1.22 11.04; Ir 0.00 -2.44 11.04; Ir -2.12 1.22 11.04; Al 2.11 1.22 -11.26; Al 0.00 -2.44 -11.26; Al -2.12 1.22 -11.26; Ir -4.24 -2.44 11.04; Al 2.11 -1.22 11.91; Al 0.00 2.44 11.91; Al -2.12 -1.22 11.91; Ir 2.11 -1.22 -11.93; Ir 0.00 2.44 -11.93; Ir -2.12 -1.22 -11.93; Al -4.24 -2.44 -11.26; Ir 6.35 3.67 -10.25; Ir 0.00 0.00 12.73; Al 4.23 2.44 11.91; Ir 4.23 2.44 -11.93; Al 0.00 0.00 -13.22; Ir 4.23 0.00 12.73; Ir 2.11 3.67 12.73; Al 4.23 0.00 -13.22; Al 2.11 3.66 -13.22; Al 2.11 1.22 13.74; Al 0.00 -2.44 13.74; Al -2.12 1.22 13.74; Al -4.24 -2.44 13.74; Ir 2.11 -1.22 14.41; Ir 0.00 2.44 14.41; Ir -2.12 -1.22 14.41; Ir 6.35 3.67 12.73; Al 6.35 3.66 -13.22; Ir 4.23 2.44 14.41"}, "run_times": ["relaxations with the learned potential PET-MAD, which propose the guest's sites, 3 runs (128 atoms): 51 to 74 s each on 16 vCPUs (AMD EPYC, Intel Xeon).", "r²SCAN relaxation, 9 runs (128 atoms): 139 to 664 s each on 8 vCPUs (AMD EPYC).", "r²SCAN single point, with a search for lower electronic states, in the DFT code, 5 runs (128 atoms): 34 to 99 s each on one H200.", "r²SCAN single point, with a search for lower electronic states, in the DFT code, 4 runs (128 atoms): 35 to 58 s each on one H100.", "PBEsol stresses of the perfect crystal, for its lattice, in the DFT code (2 atoms): 8 s on 16 vCPUs (AMD EPYC).", "PBEsol single point, with a search for lower electronic states, in the DFT code, 6 runs (128 atoms): 16 to 23 s each on one H200.", "RPBE stresses of the perfect crystal, for its lattice, in the DFT code (2 atoms): 8 s on 16 vCPUs (AMD EPYC).", "RPBE single point, with a search for lower electronic states, in the DFT code, 3 runs (128 atoms): 17 to 39 s each on one H100.", "RPBE single point, with a search for lower electronic states, in the DFT code, 5 runs (128 atoms): 17 to 32 s each on one H200.", "PBEsol single point, with a search for lower electronic states, in the DFT code, 2 runs (128 atoms): 19 to 21 s each on one H100.", "r²SCAN relaxation, 3 runs (128 atoms): 13 to 17 s each on one H100.", "r²SCAN relaxation (128 atoms): 16 s on one H200."]}